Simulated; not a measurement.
{"material": "amorphous SiO₂/largely crystalline HfO₂ with an oxide layer of 50% Gd and 50% Ti", "family": "dipole layers between amorphous silica and largely crystalline hafnia", "design": {"dopant": "Gd", "codopant": "Ti", "share": 50}, "added_cations_1e14_per_cm2": {"Gd": 3.63, "Ti": 3.63}, "method": "Learned potentials made this structure. NEP89 quenched the two films, and PET-MAD relaxed them, and then, with every mass set to 25 u, melted the middle of the stack at 5000 K, held it at 3200 K for 4.5 ps, cooled it to 1400 K in 9 ps and then to 100 K, and relaxed it. r²SCAN in VASP at 420 eV (PAW, Γ point, dipole correction) then relaxed it for up to 12 steps, towards 0.12 eV/Å. Atoms tagged 0 stayed where the potentials put them, and those tagged 2 moved as one body. A threshold shift is the vacuum step of a blank, which is the same stack with a layer of HfO₂, less this stack's. The learned potential is poor for open 4f shells, so it melted Y in place of Gd, and only the DFT relaxation tells the two apart. There Gd is trivalent, with its 4f electrons held in the core, so their levels are left out of the gap. Our DFT code has no PAW file of Eu, Gd or Yb with 4f in the core, so VASP calculated these cells. The undoped ones are our DFT code's.", "check_against_measurements": "This method missed its check: for six elements, differences between mean shifts were 0.32 V off, where 0.25 was allowed and predicting no change gives 0.44. That supports a large change's direction, and not its size. The other quantities are unchecked. Measured with Gd alone, in other stacks: about −0.35 V from a cap of unknown dose, though +0.11 V without the gate's silicon overlayer (Caraveo-Frescas et al., Applied Physics Letters, 2012). Measured with Ti alone, in other stacks: about +0.25 V for 1 nm of its oxide (Maeng et al., Applied Physics Letters 96, 082905, 2010).", "limits": "There is no silicon channel, gate metal or fixed charge, and the layer was put at the interface by hand. The potentials have no explicit long-range electrostatics. PET-MAD's energies favour large dipoles more than r²SCAN's do, so it probably exaggerates differences between layers. The slab's free faces can set its gap. The melt's height is fixed by an assumed volume for each oxide, which the added thickness mostly repeats.", "note": "This is one small glass. Its step scatters from glass to glass by 0.6 to 1.2 V, depending on the layer, so only the mean of many is a prediction. A state's shares are of its weight inside VASP's PAW spheres, and another division would give other shares.", "zero_of_the_shifts": "The blank only adds HfO₂ to HfO₂, which should shift nothing, yet its vacuum step lies 0.26 ± 0.05 V from that of the stack with no layer, for an unknown cause. So the zero of these shifts is unsure by about that much, and those from the blank were mostly more negative than the measured ones.", "threshold_shift_of_all_cells_V": {"mean": -0.309, "standard_error": 0.072, "cells": 126, "mean_from_the_stack_with_no_layer": -0.04}, "r2SCAN": {"vacuum_step_hafnia_less_silica_eV": -0.836, "slab_gap_eV": 3.442, "highest_filled_state_shares": {"O": 0.92, "Si": 0.0, "Hf": 0.07, "Ti": 0.01, "Gd": 0.0}, "lowest_empty_state_shares": {"O": 0.11, "Si": 0.0, "Hf": 0.03, "Ti": 0.85, "Gd": 0.02}, "threshold_shift_V": 0.382, "largest_force_left_eV_per_angstrom": 0.111, "dopants": {"Gd": {"effective_coordination_number": 5.94, "oxygen_bond_angstrom": 2.345, "share_of_its_oxygens_on_Si": 0.26, "share_of_its_oxygens_on_Hf": 0.63}, "Ti": {"effective_coordination_number": 4.32, "oxygen_bond_angstrom": 1.884, "share_of_its_oxygens_on_Si": 0.26, "share_of_its_oxygens_on_Hf": 0.68}}, "Si_O_Si_bridges": 43, "oxygens_on_one_Si": 10, "O_O_bonds": 0}, "structure_from_the_learned_potentials": {"cell_angstrom": [10.5, 10.5, 29.0], "elements": "O O Si Si Si O O O Si O O Si O O Si O Si O Si Si O O O O O Si O Si O O O O Si O Si Si O O Si O O O O Si O O O O O O Si O O Si O O O O O O Si O Si O Si Si O O O Si Si O O O O O O O Hf O O Hf O Hf O Hf Hf O Hf O Hf Hf O O Hf O O O Hf O O O O O O Hf O O Hf O O Hf O O Hf O Hf O Hf O Hf Hf Hf O Hf O Hf O O O Hf O O O O O O O O O Hf O O Hf O Ti Gd Ti O Ti Ti O Gd O O O O Gd O O O O Gd O O O", "tags": "1110001110011001101110100001111000000010001001111010111100111110101110002211112111212211122112112221222112211121111121111221221112121211221111121111111111111111111111", "positions_angstrom": [[6.202, 1.532, 10.404], [9.476, 0.33, 10.78], [8.966, 4.428, 11.913], [5.177, 0.056, 6.769], [10.236, 8.836, 7.155], [8.065, 0.122, 8.468], [3.372, 8.997, 20.156], [4.855, 8.47, 12.791], [6.318, 2.95, 11.193], [1.141, 4.42, 7.549], [4.697, 5.555, 5.589], [1.003, 2.73, 11.655], [4.635, 0.497, 14.155], [2.021, 5.082, 5.184], [1.091, 3.98, 5.982], [1.342, 7.778, 11.788], [5.148, 9.417, 14.038], [6.965, 6.523, 6.732], [8.988, 9.83, 9.618], [4.595, 4.015, 9.072], [1.487, 6.416, 9.56], [5.476, 10.496, 8.332], [8.024, 6.596, 9.141], [4.266, 1.364, 6.37], [8.49, 2.088, 6.74], [3.159, 6.142, 5.714], [2.283, 10.496, 5.399], [5.255, 0.314, 9.879], [10.4, 3.912, 11.354], [1.641, 2.223, 10.237], [2.94, 5.676, 11.862], [9.384, 10.019, 6.359], [2.674, 8.983, 5.912], [4.204, 9.258, 6.49], [2.622, 1.268, 6.382], [8.585, 3.684, 6.396], [8.774, 4.814, 7.576], [2.877, 6.382, 7.302], [2.809, 1.588, 9.321], [6.706, 0.15, 6.163], [2.934, 7.616, 5.03], [1.292, 8.655, 6.744], [9.847, 9.673, 13.37], [8.154, 0.487, 6.89], [1.854, 2.555, 5.804], [8.392, 8.62, 10.569], [3.211, 4.763, 9.243], [5.727, 9.493, 10.652], [5.376, 4.036, 10.475], [9.471, 7.399, 6.962], [2.498, 4.792, 13.141], [7.084, 4.106, 5.805], [6.347, 7.037, 11.148], [9.596, 0.458, 12.409], [4.043, 2.523, 8.779], [4.269, 8.734, 15.209], [10.009, 3.853, 5.549], [5.543, 4.683, 7.952], [3.826, 4.45, 17.241], [8.796, 6.086, 11.65], [7.888, 7.082, 10.649], [3.761, 7.652, 10.504], [2.342, 6.894, 10.925], [2.164, 1.002, 7.942], [5.122, 8.116, 11.234], [2.068, 5.464, 8.365], [0.285, 1.567, 12.529], [3.658, 0.509, 10.195], [3.531, 4.663, 14.42], [8.352, 6.4, 7.595], [6.032, 5.204, 6.479], [10.206, 9.215, 8.736], [9.314, 3.402, 22.325], [1.808, 10.262, 21.706], [9.458, 1.711, 20.307], [9.644, 1.5, 15.512], [6.725, 9.784, 14.304], [6.996, 2.341, 15.103], [3.25, 8.662, 22.155], [0.158, 3.804, 15.765], [1.047, 8.826, 19.121], [7.862, 6.486, 16.224], [9.892, 8.746, 23.97], [5.836, 3.78, 21.137], [1.838, 1.667, 23.631], [3.019, 1.626, 21.968], [5.061, 7.846, 16.878], [4.808, 5.691, 21.133], [3.62, 0.245, 16.14], [4.068, 3.444, 22.121], [8.625, 1.483, 22.12], [9.508, 10.036, 18.883], [5.084, 1.102, 19.69], [6.749, 4.818, 22.865], [5.827, 10.419, 21.172], [1.184, 5.459, 13.808], [9.704, 7.096, 22.084], [7.151, 7.809, 23.896], [5.876, 6.682, 22.944], [8.21, 0.31, 17.541], [9.819, 10.237, 21.83], [1.443, 3.618, 21.831], [1.919, 8.714, 23.785], [6.675, 2.02, 21.606], [9.943, 9.013, 17.11], [0.565, 6.988, 23.545], [1.662, 6.878, 21.846], [6.9, 2.771, 18.34], [8.25, 4.113, 18.544], [2.327, 5.564, 20.024], [1.831, 5.093, 23.854], [3.551, 2.493, 18.32], [1.936, 9.727, 16.277], [8.18, 1.113, 12.957], [0.626, 2.027, 16.836], [7.146, 9.722, 19.658], [8.658, 5.306, 22.086], [8.181, 6.122, 18.244], [0.483, 3.009, 19.895], [1.7, 3.33, 18.244], [0.512, 6.756, 19.848], [2.962, 5.239, 22.146], [0.45, 3.45, 23.525], [0.537, 0.781, 18.5], [8.321, 8.605, 22.491], [9.834, 1.485, 23.813], [7.315, 7.629, 19.33], [10.071, 4.964, 20.239], [7.56, 4.531, 20.415], [7.318, 10.399, 22.489], [3.975, 5.675, 18.971], [9.855, 5.276, 23.866], [1.068, 7.346, 15.486], [5.335, 8.454, 21.708], [7.385, 7.027, 21.372], [0.727, 6.46, 17.936], [3.88, 6.829, 23.206], [4.246, 0.086, 22.393], [5.201, 9.864, 17.229], [2.317, 1.794, 20.135], [6.35, 0.866, 18.095], [5.91, 6.181, 15.865], [5.459, 7.023, 18.8], [0.626, 10.335, 23.419], [3.271, 7.038, 17.4], [2.187, 10.219, 19.576], [0.105, 7.414, 13.468], [9.022, 3.262, 15.119], [9.264, 8.124, 19.719], [6.548, 1.322, 13.752], [1.136, 8.261, 17.019], [8.856, 4.167, 13.522], [5.222, 3.959, 15.637], [7.806, 3.596, 11.157], [7.17, 8.145, 17.171], [4.616, 3.773, 19.484], [2.49, 1.978, 16.146], [8.699, 9.769, 15.427], [8.778, 7.515, 14.856], [4.932, 1.904, 16.87], [3.106, 0.45, 18.187], [9.834, 3.097, 18.16], [1.84, 5.329, 16.084], [2.2, 3.293, 12.573], [5.828, 2.685, 12.717], [8.072, 4.404, 16.31]]}, "structure_after_r2SCAN": {"cell_angstrom": [10.5, 10.5, 29.0], "elements": "O O Si Si Si O O O Si O O Si O O Si O Si O Si Si O O O O O Si O Si O O O O Si O Si Si O O Si O O O O Si O O O O O O Si O O Si O O O O O O Si O Si O Si Si O O O Si Si O O O O O O O Hf O O Hf O Hf O Hf Hf O Hf O Hf Hf O O Hf O O O Hf O O O O O O Hf O O Hf O O Hf O O Hf O Hf O Hf O Hf Hf Hf O Hf O Hf O O O Hf O O O O O O O O O Hf O O Hf O Ti Gd Ti O Ti Ti O Gd O O O O Gd O O O O Gd O O O", "tags": "1110001110011001101110100001111000000010001001111010111100111110101110002211112111212211122112112221222112211121111121111221221112121211221111121111111111111111111111", "positions_angstrom": [[6.201, 1.61, 10.382], [9.464, 0.425, 10.725], [8.967, 4.52, 11.769], [5.177, 0.056, 6.769], [10.236, 8.836, 7.155], [8.065, 0.122, 8.468], [3.149, 9.47, 19.991], [4.682, 8.585, 12.7], [6.348, 3.056, 11.12], [1.141, 4.42, 7.549], [4.697, 5.555, 5.589], [1.007, 2.874, 11.567], [4.516, 0.742, 13.951], [2.021, 5.082, 5.184], [1.091, 3.98, 5.982], [1.312, 7.948, 11.641], [4.952, 9.634, 13.879], [6.965, 6.523, 6.732], [9.002, 9.866, 9.611], [4.574, 4.038, 9.057], [1.474, 6.467, 9.502], [5.476, 10.496, 8.332], [7.977, 6.654, 9.118], [4.266, 1.364, 6.37], [8.49, 2.088, 6.74], [3.159, 6.142, 5.714], [2.283, 10.496, 5.399], [5.268, 0.376, 9.869], [10.418, 4.056, 11.22], [1.636, 2.286, 10.183], [2.957, 5.866, 11.784], [9.384, 10.019, 6.359], [2.674, 8.983, 5.912], [4.204, 9.258, 6.49], [2.622, 1.268, 6.382], [8.585, 3.684, 6.396], [8.774, 4.814, 7.576], [2.877, 6.382, 7.302], [2.808, 1.616, 9.308], [6.706, 0.15, 6.163], [2.934, 7.616, 5.03], [1.292, 8.655, 6.744], [9.885, 9.852, 13.285], [8.154, 0.487, 6.89], [1.854, 2.555, 5.804], [8.395, 8.679, 10.575], [3.186, 4.767, 9.255], [5.757, 9.576, 10.661], [5.353, 4.111, 10.447], [9.471, 7.399, 6.962], [2.488, 4.963, 13.04], [7.084, 4.106, 5.805], [6.307, 7.124, 11.142], [9.582, 0.625, 12.339], [4.039, 2.546, 8.743], [4.045, 9.045, 15.072], [10.009, 3.853, 5.549], [5.543, 4.683, 7.952], [3.793, 4.802, 17.132], [8.772, 6.172, 11.58], [7.841, 7.161, 10.617], [3.752, 7.775, 10.358], [2.328, 7.043, 10.823], [2.164, 1.002, 7.942], [5.076, 8.205, 11.177], [2.068, 5.464, 8.365], [0.244, 1.752, 12.447], [3.672, 0.567, 10.2], [3.517, 4.858, 14.308], [8.352, 6.4, 7.595], [6.032, 5.204, 6.479], [10.206, 9.215, 8.736], [9.151, 3.938, 22.149], [1.645, 10.799, 21.53], [9.425, 2.409, 20.234], [9.554, 1.8, 15.429], [6.542, 9.936, 14.144], [6.915, 2.414, 15.082], [3.088, 9.199, 21.979], [-0.036, 4.141, 15.646], [0.86, 9.229, 18.978], [7.656, 6.838, 16.072], [9.73, 9.282, 23.794], [5.7, 4.308, 21.058], [1.676, 2.204, 23.455], [2.857, 2.162, 21.792], [4.882, 8.215, 16.722], [4.63, 6.216, 20.966], [3.422, 0.624, 15.959], [3.905, 3.981, 21.945], [8.462, 2.019, 21.944], [9.374, 10.274, 18.56], [4.943, 1.518, 19.441], [6.586, 5.355, 22.69], [5.678, 10.927, 20.991], [1.152, 5.613, 13.686], [9.542, 7.632, 21.908], [6.988, 8.345, 23.72], [5.713, 7.219, 22.768], [8.041, 0.594, 17.318], [9.656, 10.774, 21.654], [1.281, 4.154, 21.656], [1.757, 9.25, 23.609], [6.498, 2.518, 21.375], [9.821, 9.258, 16.894], [0.402, 7.525, 23.369], [1.499, 7.414, 21.67], [6.755, 3.11, 18.053], [8.048, 4.474, 18.388], [2.174, 5.96, 19.884], [1.668, 5.63, 23.678], [3.507, 2.918, 18.218], [1.854, 9.987, 16.222], [8.15, 1.205, 12.93], [0.51, 2.404, 16.723], [6.975, 10.116, 19.497], [8.496, 5.842, 21.91], [7.943, 6.462, 18.065], [0.39, 3.648, 19.729], [1.623, 3.725, 18.0], [0.376, 7.244, 19.731], [2.799, 5.775, 21.97], [0.288, 3.987, 23.35], [0.319, 1.13, 18.334], [8.158, 9.142, 22.315], [9.672, 2.022, 23.637], [7.135, 8.018, 19.151], [9.901, 5.51, 20.149], [7.386, 5.003, 20.226], [7.155, 10.935, 22.313], [3.84, 6.078, 18.842], [9.692, 5.813, 23.69], [0.993, 7.572, 15.334], [5.172, 8.99, 21.532], [7.215, 7.538, 21.213], [0.593, 6.806, 17.844], [3.718, 7.366, 23.03], [4.084, 0.623, 22.217], [5.002, 10.232, 17.054], [2.181, 2.316, 19.96], [6.204, 1.192, 17.859], [5.716, 6.588, 15.718], [5.281, 7.441, 18.646], [0.464, 10.872, 23.243], [3.104, 7.376, 17.281], [1.959, 10.72, 19.401], [0.023, 7.572, 13.325], [8.867, 3.507, 15.032], [9.085, 8.455, 19.492], [6.463, 1.471, 13.669], [1.069, 8.482, 16.87], [8.789, 4.239, 13.354], [5.258, 4.257, 15.541], [7.836, 3.682, 10.974], [6.995, 8.518, 17.002], [4.536, 4.213, 19.385], [2.252, 2.269, 15.821], [8.576, 10.045, 15.219], [8.652, 7.756, 14.698], [4.732, 2.243, 16.696], [2.895, 0.937, 18.001], [9.723, 3.617, 18.017], [1.781, 5.535, 15.971], [2.206, 3.466, 12.454], [5.895, 2.904, 12.663], [7.778, 4.743, 16.084]]}, "run_times": ["melt and quench of 2 cells with the learned potential PET-MAD, 64 runs (166 atoms): 3,699 to 5,642 s each on 4 vCPUs (AMD EPYC).", "r²SCAN relaxation in VASP, 128 runs (166 atoms): 1,316 to 18,866 s each on 16 vCPUs (AMD EPYC, Intel Xeon).", "HSE06 single point in VASP, 4 runs (166 atoms): 1,279 to 2,992 s each on 16 vCPUs (AMD EPYC, Intel Xeon)."]}